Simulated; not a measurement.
{"material": "Pm-3m NiAl(110) on Pm-3m SmRh(110)", "family": "joints between two conductors", "design": {"substrate": "SmRh", "film": "NiAl", "fit": 1}, "method": "One abrupt interface between two stoichiometric slabs in vacuum, at 0 K, with the film strained to the substrate. Each crystal was relaxed beforehand in r²SCAN+rVV10 in VASP. The learned potential PET-MAD ranked its faces and endings, and with D3 chose the arrangement, and but for a ferromagnet set the film's thinning and inner displacements and each slab's far face, which DFT holds as they are. r²SCAN+rVV10 in our DFT code (PAW, 480 eV, dipole correction) relaxed up to 6 Å on each side of the interface, and the same atoms of each slab alone, for up to three pairs of endings. The values are those of the pair with the highest work of separation less what its two cuts cost in the potential.", "check_against_measurements": {"summary": "The works were compared with published values for 30 pairs. The 6 pairs of solid elements, whose values rest on estimated surface energies, were 0.27 J/m² off (root mean square), but the 24 of a metal on a carbide, nitride or boride, mostly measured as liquid drops and then raised by 28% (the median by which the solid metals' calculated surface energies exceed their liquids' measured surface tensions), were 1.3 J/m² too high on average, and their differences hardly beat predicting none (1.15 against 1.26 J/m²). The work functions of 41 faces, nearly all of elements, were 0.31 eV off, and 0.11 eV too low on average. Works between other compounds, and the distance, are unchecked. About a fifth of the library was added after this comparison: most of its magnets, ordered alloys and semimetals, every crystal of over 24 atoms, and those with Pr, Nd or a noble gas.", "properties": {"work of separation": {"bar": "missed, with an error in a change of 1.18 J/m², against a bar of 0.45 and 1.44 for predicting no change", "least_change_taken_as_resolved": "1.45 J/m²"}, "contact potential": {"bar": "missed, with an error in a change of 0.41 eV, against a bar of 0.30 and 0.82 for predicting no change", "least_change_taken_as_resolved": "0.45 eV"}}}, "warnings": ["The 4f electrons of Sm are held in the core, as for a trivalent atom.", "Nothing tests whether the two crystals would react, or whether this interface could be grown. Other faces, endings or oxygen contents can give very different values."], "caution": "Some of these results are doubtful; see the notes after them.", "substrate": {"formula": "SmRh", "space_group": "Pm-3m", "lattice_lengths_A": [3.468, 3.468, 3.468], "face": "(110)", "cells_in_the_ending": 1, "outer_planes_before_relaxing": "SmRh, SmRh at 2.5 Å", "bare_work_function_eV": 3.41}, "film": {"formula": "NiAl", "space_group": "Pm-3m", "lattice_lengths_A": [2.857, 2.857, 2.857], "face": "(110)", "cells_in_the_ending": 1, "outer_planes_before_relaxing": "NiAl, NiAl at 2.0 Å", "bare_work_function_eV": 4.91}, "fit": "3 cells of NiAl(110) on 2 of SmRh(110), with [1-11] along [1-10], in 34.0 Å² and 56 atoms; the film is strained by −0.9% and −0.9% in the plane and +0.6% along its normal", "values": {"work_of_separation_J_per_m2": 2.81, "shortest_distance_across_A": 2.62, "contact_potential_eV": 1.5}, "standard_errors": {}, "definitions": {"work_of_separation_J_per_m2": "The energy to part the interface into two relaxed slabs, with the film still strained.", "shortest_distance_across_A": "The shortest distance between an atom of the substrate and one of the film.", "contact_potential_eV": "The film's work function less the substrate's, on the bare faces that join."}, "search": ["the learned potential PET-MAD, with D3's dispersion, relaxed 32 placings, and has a work of separation of 3.05 J/m² for this one", "SmRh ends, before relaxing and in one cell of its face, in SmRh, SmRh at 2.5 Å", "NiAl ends, before relaxing and in one cell of its face, in NiAl, NiAl at 2.0 Å", "the potential has no spin, and was given Y in place of Sm"], "other_endings": [], "bonding": "shortest distance across 2.62 Å (Ni–Rh, the film's atom first); contacts within 1.17 times their covalent radii and 0.7 Å of both atoms' shortest: Ni–Rh 5.9 per nm² at 2.62 Å, Ni–Sm 8.8 per nm² at 2.64–3.17 Å, Al–Rh 11.8 per nm² at 2.70–2.78 Å, Al–Sm 11.8 per nm² at 2.99–3.24 Å", "structure": {"cell_A": [[0.0, 4.905, 0.0], [-6.936, 0.0, 0.0], [0.0, 0.0, 35.84]], "symbols": "Sm Rh Sm Rh Sm Rh Sm Rh Sm Rh Sm Rh Sm Rh Sm Rh Sm Rh Sm Rh Ni Al Ni Al Ni Al Ni Al Ni Al Ni Al Ni Al Ni Al Ni Al Ni Al Ni Al Ni Al Ni Al Ni Al Ni Al Ni Al Ni Al Ni Al", "substrate_atoms": 20, "positions_from_the_learned_potential_A": [[-3.47, 0.0, 6.92], [-1.73, 2.44, 7.16], [-3.46, 2.45, 9.32], [-1.73, 4.9, 9.24], [-3.47, 0.0, 11.67], [-1.73, 2.45, 11.67], [-3.47, 2.45, 14.05], [-1.76, 0.0, 14.01], [-3.47, 0.0, 16.4], [-1.7, 2.32, 16.4], [-6.93, 0.0, 6.92], [-5.2, 2.44, 7.16], [-6.93, 2.45, 9.32], [-5.2, 4.9, 9.24], [0.0, 0.0, 11.67], [-5.2, 2.45, 11.67], [-0.0, 2.45, 13.99], [-5.18, 4.9, 14.0], [-0.01, 0.0, 16.23], [-5.24, 2.6, 16.4], [-2.31, 1.65, 28.77], [-4.62, 0.83, 28.92], [-3.47, 0.01, 26.78], [-3.47, 2.46, 26.83], [-2.31, 1.64, 24.8], [-4.63, 0.83, 24.79], [-3.47, 0.01, 22.79], [-3.47, 2.46, 22.8], [-2.34, 1.65, 20.78], [-4.67, 0.85, 20.81], [-3.47, 0.01, 19.03], [-3.47, 2.46, 18.5], [-4.62, 3.28, 28.77], [-0.0, 2.47, 28.92], [-5.78, 1.64, 26.78], [-5.78, 4.1, 26.83], [-4.63, 3.28, 24.8], [-0.0, 2.46, 24.79], [-5.8, 1.66, 22.77], [-5.79, 4.1, 22.76], [-4.6, 3.27, 20.78], [-0.0, 2.46, 20.7], [-5.77, 1.45, 18.71], [-5.7, 3.93, 18.71], [-6.94, 0.01, 28.77], [-2.31, 4.1, 28.92], [-1.16, 3.28, 26.78], [-1.16, 0.83, 26.83], [-0.0, 0.01, 24.8], [-2.31, 4.1, 24.79], [-1.14, 3.26, 22.77], [-1.15, 0.82, 22.76], [-0.0, 0.01, 20.68], [-2.27, 4.07, 20.81], [-1.17, 3.47, 18.71], [-1.25, 1.0, 18.71]], "relaxed_positions_A": [[-3.47, 0.0, 6.92], [-1.73, 2.44, 7.16], [-3.46, 2.45, 9.32], [-1.73, 4.9, 9.24], [-3.47, 0.0, 11.67], [-1.73, 2.45, 11.67], [-3.47, 2.46, 14.16], [-1.77, 0.02, 14.08], [-3.47, 0.01, 16.59], [-1.64, 2.33, 16.62], [-6.93, 0.0, 6.92], [-5.2, 2.44, 7.16], [-6.93, 2.45, 9.32], [-5.2, 4.9, 9.24], [0.0, 0.0, 11.67], [-5.2, 2.45, 11.67], [-0.0, 2.46, 14.05], [-5.17, 4.89, 14.08], [-0.0, 0.0, 16.39], [-5.3, 2.58, 16.62], [-2.31, 1.65, 29.03], [-4.62, 0.83, 29.18], [-3.47, 0.01, 27.04], [-3.47, 2.46, 27.09], [-2.31, 1.64, 25.06], [-4.63, 0.82, 25.06], [-3.47, 0.01, 23.02], [-3.47, 2.46, 23.04], [-2.35, 1.66, 20.99], [-4.66, 0.84, 21.03], [-3.47, 0.01, 19.23], [-3.47, 2.46, 18.71], [-4.62, 3.28, 29.03], [-0.0, 2.46, 29.18], [-5.78, 1.64, 27.04], [-5.78, 4.1, 27.09], [-4.63, 3.28, 25.06], [-0.0, 2.46, 25.06], [-5.8, 1.65, 23.01], [-5.79, 4.1, 23.0], [-4.59, 3.26, 20.99], [-0.0, 2.46, 20.92], [-5.74, 1.45, 18.95], [-5.71, 3.93, 18.93], [-6.94, 0.01, 29.03], [-2.31, 4.1, 29.18], [-1.16, 3.28, 27.04], [-1.16, 0.83, 27.09], [-0.0, 0.01, 25.06], [-2.31, 4.09, 25.06], [-1.14, 3.27, 23.01], [-1.15, 0.82, 23.0], [-0.0, 0.01, 20.9], [-2.28, 4.08, 21.03], [-1.2, 3.47, 18.95], [-1.23, 0.99, 18.93]], "largest_force_eV_per_A": 0.017}, "notes_on_the_results": {"known_limit": "Where our DFT code holds a lanthanide's 4f shell in the core, it uses pslibrary's PAW files with an added f projector. That projector was set by agreement with VASP, so a repeat in VASP isn't wholly independent. "}, "run_times": ["structure search with the learned potential PET-MAD and D3 (56 atoms): 70 s on 16 vCPUs (AMD EPYC).", "r²SCAN+rVV10 relaxation of a slab in our DFT code, 3 runs (20 to 56 atoms): 26 to 148 s each on 16 vCPUs (AMD EPYC, Intel Xeon).", "r²SCAN+rVV10 single point of a slab in our DFT code, 3 runs (20 to 56 atoms): 22 to 123 s each on 16 vCPUs (AMD EPYC, Intel Xeon)."]}